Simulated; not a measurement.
{"formula": "Ba2Mg6ZnAl", "space_group": "R-3m", "property": "plasma frequency and Fermi velocity", "method": {"name": "r²SCAN", "program": "The DFT code and BoltzTraP2 26.3.1", "known_error": "In our tests on 28 metals, its plasma frequencies missed the measured ones by 13% in the median and were mostly too high, most of all in the magnets Fe and FeSn, at 1.7 and 2.6 times the measured."}, "notes": ["BoltzTraP2 interpolated the bands from 580 irreducible k-points. The sums over the Fermi surface are at 300 K, without spin–orbit coupling. The plasma frequency is Drude's, unscreened. All electrons are taken to have one mean free path λ, which isn't calculated. Correlations that make electrons heavier are left out."], "structure": {"cell": {"a": 7.254, "c": 19.267}, "sites": [["Ba", "6c", 0, 0, 0.2084], ["Mg", "18h", 0.1393, 0.8607, 0.617], ["Zn", "3a", 0, 0, 0], ["Al", "3b", 0, 0, 0.5]], "relaxed_in": "r²SCAN", "starting_structure": "a calculated one from the Alexandria database"}, "values": {"plasma_frequency_eV": 2.42, "rms_fermi_velocity_1e5_m_per_s": 3.88, "resistivity_times_mean_free_path_1e-16_ohm_m2": 35.0, "lowest_plasma_frequency_eV": 1.94, "highest_plasma_frequency_eV": 2.62, "resistivity_times_mean_free_path_along_best_axis_1e-16_ohm_m2": 29.7, "resistivity_times_mean_free_path_along_worst_axis_1e-16_ohm_m2": 54.5}, "ground_state": {"method": "r²SCAN", "program": "dft", "energy_above_hull_meV_per_atom": 71, "magnetic_order": "none"}, "notes_on_the_results": {"notes": ["The plasma frequency is 2.62 eV in the ab plane and 1.94 along c, with a root mean square of 2.42. On their own k-mesh, these sums have 0.43 states per eV and atom at the Fermi level.", "The resistivity times λ is 29.7 × 10⁻¹⁶ Ω m² in the ab plane and 54.5 along c, with a harmonic mean of 35.0."]}, "run_times": {"this_property": ["r²SCAN single point with band energies (10 atoms, 196 k-points, bands at 40 k-points): 26 s on 4 vCPUs (Intel Xeon).", "r²SCAN single point with band energies, 6 runs (10 atoms, 196 k-points): from 5 s (bands at 85 k-points) to 18 s (bands at 320 k-points) on 16 vCPUs, summing to 71 s.", "BoltzTraP2, band interpolation and Boltzmann transport, 4 runs (10 atoms, 5 bands): from 2 s (40 irreducible k-points) to 4 s (580 irreducible k-points) on 4 vCPUs (Intel Xeon), summing to 11 s.", "Together these used 21 vCPU-minutes."]}}